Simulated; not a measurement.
{"material": "amorphous Ti₀.₆Nb₀.₄O₂.₂ on 4H-SiC", "family": "amorphous insulators on GaN and silicon carbide", "design": {"channel": "4H-SiC", "host": "Ti", "guest": "Nb", "share": 0.4, "nitrogen": 0}, "what": "one periodic stack of amorphous Ti₀.₆Nb₀.₄O₂.₂ and 4H-SiC(0001), with two interfaces", "formula": "Nb12Ti18C120H24O78Si120", "method": "Quenched from the melt with the learned potential PET-MAD, and partly relaxed in r²SCAN with the channel's inner planes held. The barriers use this stack's line-up, HSE06 edges for the channel, and dielectric-dependent PBE0 edges for the vibrating glass. The channel is two mirrored halves, whose backs are capped with hydrogen and face each other across a gap.", "check_against_measurements": {"summary": "Barriers for holes were compared with 18 photoemission values from three groups, mostly of simple oxides on GaN. A change of insulator within one group's values was 0.63 eV off, against 1.03 eV for predicting no change, but among the metal oxides alone it was hardly better than predicting no change. Barriers for electrons failed the same check (1.6 eV off, no better than no change), and oxynitrides, the interface's own dipole and the other properties are unchecked.", "properties": {"barrier for holes": {"bar": "missed, with an error in a change of 0.63 eV, where 0.5 was allowed and predicting no change gives 1.03", "least_change_taken_as_resolved": "0.65 eV"}}, "failed": {"barrier for electrons": "an error in a change of 1.63 eV, against a bar of 0.50 and 1.60 for predicting no change"}}, "known_limit": "Against 12 measured cases on GaN and SiC, ten of this method's conduction edges were within about 0.8 eV, as often high as low. MgO's was about 3 eV too low, and that of an oxide of Al and Ti 1.5 eV too high. So a change in the barrier for electrons between insulators was no better than predicting none.", "caveats": ["By our own rule, a cell is partly crystallised if its cations' strongest Bragg peak is over half a perfect crystal's. Glassy ones have 0.15 to 0.4 of it, and some lie between.", "The hybrid's gaps of these glasses can miss those of real films by about 2 eV either way. Silica's is 9.9 eV against a measured 8.9 (Afanas'ev and Stesmans, 2000), and MgO's barriers on GaN are 2.3 eV for holes and 0.1 for electrons, against a measured 1.2 and 2.8 (Supardan and colleagues, 2019)."], "quench_ps": 14.4, "partly_crystallised": false, "strongest_bragg_peak_of_the_cations": 0.321, "barriers_ev": {"electrons": -0.381, "holes": 2.244}, "r2scan_gap_at_one_k_point_ev": 1.886, "largest_force_left_ev_angstrom": 0.045, "structure_from_learned_potential": {"lattice_angstrom": [[9.228, 5.328, 0.0], [-9.228, 5.328, 0.0], [0.0, 0.0, 46.18]], "sites_fractional": [["Si", 0.0033, 0.5064, 0.5952], ["Si", 0.1652, 0.8336, 0.5938], ["Si", 0.9988, 0.0034, 0.5938], ["Si", 0.1688, 0.3384, 0.5931], ["Si", 0.3333, 0.6687, 0.5928], ["Si", 0.3329, 0.1691, 0.5932], ["Si", 0.4997, 0.5048, 0.593], ["Si", 0.6641, 0.8347, 0.5939], ["Si", 0.5005, 0.0004, 0.5934], ["Si", 0.6665, 0.3355, 0.5929], ["Si", 0.83, 0.6694, 0.5929], ["Si", 0.829, 0.1685, 0.5941], ["C", 0.1673, 0.6691, 0.5795], ["C", 0.3329, 0.0011, 0.5805], ["C", 0.1661, 0.1695, 0.5801], ["C", 0.3336, 0.5029, 0.579], ["C", 0.4992, 0.8347, 0.5795], ["C", 0.4998, 0.337, 0.5801], ["C", 0.665, 0.6696, 0.579], ["C", 0.8315, 0.0021, 0.5805], ["C", 0.6643, 0.1679, 0.5792], ["C", 0.8348, 0.503, 0.5806], ["C", 0.9996, 0.8362, 0.5803], ["C", 0.9992, 0.336, 0.5813], ["Si", 0.1666, 0.6669, 0.539], ["Si", 0.3333, 0.9999, 0.5392], ["Si", 0.1664, 0.1671, 0.5391], ["Si", 0.3335, 0.5006, 0.5386], ["Si", 0.4999, 0.8335, 0.5389], ["Si", 0.5, 0.3341, 0.539], ["Si", 0.6662, 0.6672, 0.5387], ["Si", 0.8328, 0.0002, 0.5394], ["Si", 0.6661, 0.1666, 0.5388], ["Si", 0.834, 0.5005, 0.5394], ["Si", 0.9999, 0.8338, 0.5392], ["Si", 0.9997, 0.334, 0.5396], ["C", 0.1667, 0.5, 0.5254], ["C", 0.3333, 0.8333, 0.5254], ["C", 0.1667, 1.0, 0.5254], ["C", 0.3333, 0.3333, 0.5254], ["C", 0.5, 0.6667, 0.5254], ["C", 0.5, 0.1667, 0.5254], ["C", 0.6667, 0.5, 0.5254], ["C", 0.8333, 0.8333, 0.5254], ["C", 0.6667, 1.0, 0.5254], ["C", 0.8333, 0.3333, 0.5254], ["C", 0.0, 0.6667, 0.5254], ["C", 0.0, 0.1667, 0.5254], ["Si", 0.1667, 0.5, 0.4844], ["Si", 0.3333, 0.8333, 0.4844], ["Si", 0.1667, 1.0, 0.4844], ["Si", 0.3333, 0.3333, 0.4844], ["Si", 0.5, 0.6667, 0.4844], ["Si", 0.5, 0.1667, 0.4844], ["Si", 0.6667, 0.5, 0.4844], ["Si", 0.8333, 0.8333, 0.4844], ["Si", 0.6667, 1.0, 0.4844], ["Si", 0.8333, 0.3333, 0.4844], ["Si", 0.0, 0.6667, 0.4844], ["Si", 0.0, 0.1667, 0.4844], ["C", 0.1667, 0.6667, 0.4707], ["C", 0.3333, 0.0, 0.4707], ["C", 0.1667, 0.1667, 0.4707], ["C", 0.3333, 0.5, 0.4707], ["C", 0.5, 0.8333, 0.4707], ["C", 0.5, 0.3333, 0.4707], ["C", 0.6667, 0.6667, 0.4707], ["C", 0.8333, 0.0, 0.4707], ["C", 0.6667, 0.1667, 0.4707], ["C", 0.8333, 0.5, 0.4707], ["C", 0.0, 0.8333, 0.4707], ["C", 0.0, 0.3333, 0.4707], ["Si", 0.1667, 0.6667, 0.4298], ["Si", 0.3333, 0.0, 0.4298], ["Si", 0.1667, 0.1667, 0.4298], ["Si", 0.3333, 0.5, 0.4298], ["Si", 0.5, 0.8333, 0.4298], ["Si", 0.5, 0.3333, 0.4298], ["Si", 0.6667, 0.6667, 0.4298], ["Si", 0.8333, 0.0, 0.4298], ["Si", 0.6667, 0.1667, 0.4298], ["Si", 0.8333, 0.5, 0.4298], ["Si", 0.0, 0.8333, 0.4298], ["Si", 0.0, 0.3333, 0.4298], ["C", 1.0, 0.5, 0.4163], ["C", 0.1667, 0.8333, 0.4163], ["C", 0.0, 0.0, 0.4163], ["C", 0.1667, 0.3333, 0.4163], ["C", 0.3333, 0.6667, 0.4163], ["C", 0.3333, 0.1667, 0.4163], ["C", 0.5, 0.5, 0.4163], ["C", 0.6667, 0.8333, 0.4163], ["C", 0.5, 1.0, 0.4163], ["C", 0.6667, 0.3333, 0.4163], ["C", 0.8333, 0.6667, 0.4163], ["C", 0.8333, 0.1667, 0.4163], ["Si", 1.0, 0.5, 0.3753], ["Si", 0.1667, 0.8333, 0.3753], ["Si", 0.0, 0.0, 0.3753], ["Si", 0.1667, 0.3333, 0.3753], ["Si", 0.3333, 0.6667, 0.3753], ["Si", 0.3333, 0.1667, 0.3753], ["Si", 0.5, 0.5, 0.3753], ["Si", 0.6667, 0.8333, 0.3753], ["Si", 0.5, 1.0, 0.3753], ["Si", 0.6667, 0.3333, 0.3753], ["Si", 0.8333, 0.6667, 0.3753], ["Si", 0.8333, 0.1667, 0.3753], ["C", 0.1667, 0.6667, 0.3617], ["C", 0.3333, 0.0, 0.3617], ["C", 0.1667, 0.1667, 0.3617], ["C", 0.3333, 0.5, 0.3617], ["C", 0.5, 0.8333, 0.3617], ["C", 0.5, 0.3333, 0.3617], ["C", 0.6667, 0.6667, 0.3617], ["C", 0.8333, 0.0, 0.3617], ["C", 0.6667, 0.1667, 0.3617], ["C", 0.8333, 0.5, 0.3617], ["C", 0.0, 0.8333, 0.3617], ["C", 0.0, 0.3333, 0.3617], ["H", 0.1667, 0.6667, 0.3385], ["H", 0.3333, 0.0, 0.3385], ["H", 0.1667, 0.1667, 0.3385], ["H", 0.3333, 0.5, 0.3385], ["H", 0.5, 0.8333, 0.3385], ["H", 0.5, 0.3333, 0.3385], ["H", 0.6667, 0.6667, 0.3385], ["H", 0.8333, 0.0, 0.3385], ["H", 0.6667, 0.1667, 0.3385], ["H", 0.8333, 0.5, 0.3385], ["H", 0.0, 0.8333, 0.3385], ["H", 0.0, 0.3333, 0.3385], ["Si", 0.9992, 0.4997, 0.0009], ["Si", 0.168, 0.839, 0.0002], ["Si", 0.0011, 0.0018, 0.001], ["Si", 0.1626, 0.3324, 0.0007], ["Si", 0.331, 0.6647, 0.9998], ["Si", 0.3313, 0.1669, 0.9999], ["Si", 0.4998, 0.506, 0.9982], ["Si", 0.6691, 0.8324, 0.9993], ["Si", 0.4994, 0.005, 0.9989], ["Si", 0.6692, 0.3358, 0.9998], ["Si", 0.8341, 0.6706, 0.0007], ["Si", 0.834, 0.1694, 1.0], ["C", 0.1666, 0.6693, 0.013], ["C", 0.3344, 0.0027, 0.0142], ["C", 0.1661, 0.1681, 0.0142], ["C", 0.3317, 0.4996, 0.0135], ["C", 0.5001, 0.8344, 0.0116], ["C", 0.5001, 0.3366, 0.0117], ["C", 0.666, 0.667, 0.0141], ["C", 0.8332, 0.0013, 0.0132], ["C", 0.6671, 0.1681, 0.0135], ["C", 0.8343, 0.5031, 0.0137], ["C", 0.0009, 0.836, 0.0143], ["C", 0.9985, 0.3341, 0.0149], ["Si", 0.1668, 0.6672, 0.0543], ["Si", 0.3337, 0.0006, 0.0546], ["Si", 0.1665, 0.1668, 0.0547], ["Si", 0.3333, 0.4999, 0.0543], ["Si", 0.5001, 0.8335, 0.0537], ["Si", 0.5001, 0.3342, 0.0536], ["Si", 0.6662, 0.6665, 0.0545], ["Si", 0.8332, 0.0001, 0.0543], ["Si", 0.6667, 0.1668, 0.0543], ["Si", 0.8334, 0.5004, 0.0545], ["Si", 0.0003, 0.8339, 0.0548], ["Si", 0.9996, 0.3333, 0.0549], ["C", 0.1667, 0.5, 0.068], ["C", 0.3333, 0.8333, 0.068], ["C", 0.1667, 1.0, 0.068], ["C", 0.3333, 0.3333, 0.068], ["C", 0.5, 0.6667, 0.068], ["C", 0.5, 0.1667, 0.068], ["C", 0.6667, 0.5, 0.068], ["C", 0.8333, 0.8333, 0.068], ["C", 0.6667, 1.0, 0.068], ["C", 0.8333, 0.3333, 0.068], ["C", 0.0, 0.6667, 0.068], ["C", 0.0, 0.1667, 0.068], ["Si", 0.1667, 0.5, 0.109], ["Si", 0.3333, 0.8333, 0.109], ["Si", 0.1667, 1.0, 0.109], ["Si", 0.3333, 0.3333, 0.109], ["Si", 0.5, 0.6667, 0.109], ["Si", 0.5, 0.1667, 0.109], ["Si", 0.6667, 0.5, 0.109], ["Si", 0.8333, 0.8333, 0.109], ["Si", 0.6667, 1.0, 0.109], ["Si", 0.8333, 0.3333, 0.109], ["Si", 0.0, 0.6667, 0.109], ["Si", 0.0, 0.1667, 0.109], ["C", 0.1667, 0.6667, 0.1227], ["C", 0.3333, 0.0, 0.1227], ["C", 0.1667, 0.1667, 0.1227], ["C", 0.3333, 0.5, 0.1227], ["C", 0.5, 0.8333, 0.1227], ["C", 0.5, 0.3333, 0.1227], ["C", 0.6667, 0.6667, 0.1227], ["C", 0.8333, 0.0, 0.1227], ["C", 0.6667, 0.1667, 0.1227], ["C", 0.8333, 0.5, 0.1227], ["C", 0.0, 0.8333, 0.1227], ["C", 0.0, 0.3333, 0.1227], ["Si", 0.1667, 0.6667, 0.1636], ["Si", 0.3333, 0.0, 0.1636], ["Si", 0.1667, 0.1667, 0.1636], ["Si", 0.3333, 0.5, 0.1636], ["Si", 0.5, 0.8333, 0.1636], ["Si", 0.5, 0.3333, 0.1636], ["Si", 0.6667, 0.6667, 0.1636], ["Si", 0.8333, 0.0, 0.1636], ["Si", 0.6667, 0.1667, 0.1636], ["Si", 0.8333, 0.5, 0.1636], ["Si", 0.0, 0.8333, 0.1636], ["Si", 0.0, 0.3333, 0.1636], ["C", 1.0, 0.5, 0.1771], ["C", 0.1667, 0.8333, 0.1771], ["C", 0.0, 0.0, 0.1771], ["C", 0.1667, 0.3333, 0.1771], ["C", 0.3333, 0.6667, 0.1771], ["C", 0.3333, 0.1667, 0.1771], ["C", 0.5, 0.5, 0.1771], ["C", 0.6667, 0.8333, 0.1771], ["C", 0.5, 1.0, 0.1771], ["C", 0.6667, 0.3333, 0.1771], ["C", 0.8333, 0.6667, 0.1771], ["C", 0.8333, 0.1667, 0.1771], ["Si", 1.0, 0.5, 0.2181], ["Si", 0.1667, 0.8333, 0.2181], ["Si", 0.0, 0.0, 0.2181], ["Si", 0.1667, 0.3333, 0.2181], ["Si", 0.3333, 0.6667, 0.2181], ["Si", 0.3333, 0.1667, 0.2181], ["Si", 0.5, 0.5, 0.2181], ["Si", 0.6667, 0.8333, 0.2181], ["Si", 0.5, 1.0, 0.2181], ["Si", 0.6667, 0.3333, 0.2181], ["Si", 0.8333, 0.6667, 0.2181], ["Si", 0.8333, 0.1667, 0.2181], ["C", 0.1667, 0.6667, 0.2317], ["C", 0.3333, 0.0, 0.2317], ["C", 0.1667, 0.1667, 0.2317], ["C", 0.3333, 0.5, 0.2317], ["C", 0.5, 0.8333, 0.2317], ["C", 0.5, 0.3333, 0.2317], ["C", 0.6667, 0.6667, 0.2317], ["C", 0.8333, 0.0, 0.2317], ["C", 0.6667, 0.1667, 0.2317], ["C", 0.8333, 0.5, 0.2317], ["C", 0.0, 0.8333, 0.2317], ["C", 0.0, 0.3333, 0.2317], ["H", 0.1667, 0.6667, 0.2549], ["H", 0.3333, 0.0, 0.2549], ["H", 0.1667, 0.1667, 0.2549], ["H", 0.3333, 0.5, 0.2549], ["H", 0.5, 0.8333, 0.2549], ["H", 0.5, 0.3333, 0.2549], ["H", 0.6667, 0.6667, 0.2549], ["H", 0.8333, 0.0, 0.2549], ["H", 0.6667, 0.1667, 0.2549], ["H", 0.8333, 0.5, 0.2549], ["H", 0.0, 0.8333, 0.2549], ["H", 0.0, 0.3333, 0.2549], ["O", 0.5303, 0.4396, 0.7729], ["Ti", 0.7872, 0.0625, 0.8147], ["Ti", 0.3136, 0.9821, 0.8698], ["O", 0.6906, 0.3416, 0.9649], ["O", 0.8355, 0.652, 0.8723], ["O", 0.808, 0.1709, 0.6289], ["O", 0.0977, 0.5519, 0.7467], ["O", 0.005, 0.6846, 0.6829], ["Ti", 0.0562, 0.409, 0.8419], ["O", 0.4703, 0.9477, 0.8802], ["O", 0.7231, 0.9743, 0.8497], ["O", 0.0016, 0.4885, 0.9654], ["O", 0.0221, 0.5313, 0.6303], ["O", 0.6254, 0.0513, 0.7995], ["Ti", 0.4305, 0.937, 0.8061], ["Ti", 0.8072, 0.332, 0.9373], ["O", 0.4575, 0.6831, 0.8894], ["Ti", 0.1329, 0.6846, 0.6562], ["O", 0.1598, 0.1741, 0.9189], ["O", 0.8302, 0.8187, 0.6772], ["O", 0.7271, 0.2013, 0.7372], ["Nb", 0.4867, 0.5675, 0.7541], ["O", 0.5131, 0.8441, 0.9303], ["O", 0.3311, 0.5605, 0.7791], ["Nb", 0.6727, 0.1927, 0.6552], ["O", 0.3273, 0.4816, 0.7265], ["O", 0.6812, 0.8206, 0.9642], ["O", 0.3027, 0.8254, 0.7784], ["O", 0.813, 0.4113, 0.7818], ["O", 0.4124, 0.7853, 0.8289], ["Nb", 0.7916, 0.8317, 0.7605], ["O", 0.307, 0.4804, 0.9204], ["Ti", 0.154, 0.4635, 0.7185], ["O", 0.2752, 0.1431, 0.8699], ["O", 0.6644, 0.3257, 0.6282], ["O", 0.9246, 0.8176, 0.7331], ["O", 0.9844, 0.4927, 0.8659], ["Nb", 0.4954, 0.6622, 0.9321], ["O", 0.9993, 0.0111, 0.629], ["O", 0.3312, 0.018, 0.9145], ["O", 0.8037, 0.685, 0.7848], ["O", 0.6708, 0.1772, 0.9171], ["Ti", 0.3421, 0.1779, 0.6669], ["Nb", 0.1546, 0.5036, 0.9372], ["O", 0.609, 0.6886, 0.8452], ["Ti", 0.8659, 0.3848, 0.7462], ["O", 0.3355, 0.6681, 0.6287], ["Nb", 0.5357, 0.8144, 0.8598], ["Ti", 0.2117, 0.6279, 0.7811], ["O", 0.0103, 0.8427, 0.919], ["O", 0.9511, 0.126, 0.6844], ["O", 0.4986, 0.5189, 0.6288], ["O", 0.8448, 0.1785, 0.9644], ["Ti", 0.7058, 0.4957, 0.7926], ["O", 0.6498, 0.8248, 0.6294], ["Ti", 0.4895, 0.8412, 0.6574], ["Nb", 0.3247, 0.4918, 0.657], ["O", 0.4811, 0.4234, 0.8831], ["Ti", 0.1918, 0.0039, 0.9401], ["O", 0.1479, 0.6384, 0.9147], ["Nb", 0.8416, 0.663, 0.705], ["Nb", 0.8412, 0.8204, 0.9362], ["O", 0.3093, 0.1504, 0.965], ["Ti", 0.9917, 0.1641, 0.9383], ["O", 0.8079, 0.6709, 0.6277], ["O", 0.1789, 0.5154, 0.6794], ["O", 0.1823, 0.3629, 0.8621], ["O", 0.8602, 0.9793, 0.7894], ["O", 0.3436, 0.3511, 0.676], ["O", 0.1676, 0.0389, 0.6804], ["O", 0.8573, 0.4948, 0.9167], ["O", 0.8054, 0.2863, 0.6826], ["O", 0.9242, 0.2461, 0.8244], ["O", 0.4997, 0.532, 0.9634], ["Ti", 0.6424, 0.5582, 0.8612], ["O", 0.1596, 0.8221, 0.6292], ["O", 0.8218, 0.5038, 0.7267], ["O", 0.6555, 0.6532, 0.7301], ["O", 0.1937, 0.3627, 0.6283], ["O", 0.3244, 0.8055, 0.6729], ["O", 0.1506, 0.812, 0.8709], ["O", 0.6745, 0.6887, 0.9153], ["O", 0.6806, 0.5498, 0.6793], ["Ti", 0.6758, 0.6717, 0.6529], ["O", 0.0039, 0.004, 0.9648], ["O", 0.5108, 0.9944, 0.6292], ["O", 0.862, 0.0008, 0.9206], ["O", 0.6557, 0.4613, 0.8302], ["O", 0.1713, 0.8603, 0.9651], ["O", 0.3643, 0.0176, 0.8311], ["O", 0.4959, 0.023, 0.9642], ["O", 0.9865, 0.2998, 0.7271], ["O", 0.7768, 0.9672, 0.7319], ["O", 0.9948, 0.3257, 0.9203], ["Nb", 0.7985, 0.1166, 0.709], ["O", 0.8425, 0.691, 0.9657], ["O", 0.5004, 0.1703, 0.6758], ["Ti", 0.5055, 0.0094, 0.9241], ["Ti", 0.9885, 0.997, 0.668], ["O", 0.6392, 0.0052, 0.6798], ["O", 0.3167, 0.6426, 0.964], ["O", 0.1169, 0.5435, 0.8141], ["O", 0.1416, 0.3235, 0.9657], ["Nb", 0.9879, 0.6385, 0.8887], ["Nb", 0.2799, 0.3003, 0.8869], ["O", 0.332, 0.1698, 0.6283], ["O", 0.5914, 0.756, 0.7716], ["O", 0.4938, 0.6714, 0.6718]]}, "structure_after_r2scan": {"lattice_angstrom": [[9.228, 5.328, 0.0], [-9.228, 5.328, 0.0], [0.0, 0.0, 46.18]], "sites_fractional": [["Si", 0.0034, 0.5038, 0.5948], ["Si", 0.1652, 0.8313, 0.5937], ["Si", 0.999, 0.0011, 0.5935], ["Si", 0.1688, 0.336, 0.5928], ["Si", 0.3331, 0.6662, 0.5927], ["Si", 0.3329, 0.1664, 0.593], ["Si", 0.4998, 0.5018, 0.5925], ["Si", 0.6647, 0.8321, 0.5937], ["Si", 0.5007, 0.998, 0.5933], ["Si", 0.6667, 0.3326, 0.593], ["Si", 0.8297, 0.6664, 0.5925], ["Si", 0.8295, 0.1659, 0.5939], ["C", 0.1674, 0.6673, 0.5795], ["C", 0.333, 0.999, 0.5806], ["C", 0.1664, 0.1674, 0.58], ["C", 0.3337, 0.5009, 0.579], ["C", 0.4994, 0.8325, 0.5796], ["C", 0.5001, 0.3343, 0.5802], ["C", 0.665, 0.6673, 0.5789], ["C", 0.8319, 1.0, 0.5805], ["C", 0.6645, 0.1658, 0.5792], ["C", 0.8345, 0.5005, 0.5806], ["C", 0.9995, 0.8338, 0.5803], ["C", 0.9993, 0.3338, 0.5812], ["Si", 0.1667, 0.6666, 0.5389], ["Si", 0.3333, 0.9995, 0.5392], ["Si", 0.1664, 0.1667, 0.539], ["Si", 0.3335, 0.5003, 0.5385], ["Si", 0.4999, 0.8331, 0.5389], ["Si", 0.5001, 0.3335, 0.539], ["Si", 0.6661, 0.6669, 0.5386], ["Si", 0.8328, 0.9998, 0.5393], ["Si", 0.666, 0.1662, 0.5388], ["Si", 0.8338, 0.4999, 0.5393], ["Si", 0.9999, 0.8334, 0.5391], ["Si", 0.9997, 0.3335, 0.5395], ["C", 0.1667, 0.5, 0.5254], ["C", 0.3333, 0.8333, 0.5254], ["C", 0.1667, 1.0, 0.5254], ["C", 0.3333, 0.3333, 0.5254], ["C", 0.5, 0.6667, 0.5254], ["C", 0.5, 0.1667, 0.5254], ["C", 0.6667, 0.5, 0.5254], ["C", 0.8333, 0.8333, 0.5254], ["C", 0.6667, 1.0, 0.5254], ["C", 0.8333, 0.3333, 0.5254], ["C", 0.0, 0.6667, 0.5254], ["C", 0.0, 0.1667, 0.5254], ["Si", 0.1667, 0.5, 0.4844], ["Si", 0.3333, 0.8333, 0.4844], ["Si", 0.1667, 1.0, 0.4844], ["Si", 0.3333, 0.3333, 0.4844], ["Si", 0.5, 0.6667, 0.4844], ["Si", 0.5, 0.1667, 0.4844], ["Si", 0.6667, 0.5, 0.4844], ["Si", 0.8333, 0.8333, 0.4844], ["Si", 0.6667, 1.0, 0.4844], ["Si", 0.8333, 0.3333, 0.4844], ["Si", 0.0, 0.6667, 0.4844], ["Si", 0.0, 0.1667, 0.4844], ["C", 0.1667, 0.6667, 0.4707], ["C", 0.3333, 0.0, 0.4707], ["C", 0.1667, 0.1667, 0.4707], ["C", 0.3333, 0.5, 0.4707], ["C", 0.5, 0.8333, 0.4707], ["C", 0.5, 0.3333, 0.4707], ["C", 0.6667, 0.6667, 0.4707], ["C", 0.8333, 0.0, 0.4707], ["C", 0.6667, 0.1667, 0.4707], ["C", 0.8333, 0.5, 0.4707], ["C", 0.0, 0.8333, 0.4707], ["C", 0.0, 0.3333, 0.4707], ["Si", 0.1667, 0.6667, 0.4298], ["Si", 0.3333, 0.0, 0.4298], ["Si", 0.1667, 0.1667, 0.4298], ["Si", 0.3333, 0.5, 0.4298], ["Si", 0.5, 0.8333, 0.4298], ["Si", 0.5, 0.3333, 0.4298], ["Si", 0.6667, 0.6667, 0.4298], ["Si", 0.8333, 0.0, 0.4298], ["Si", 0.6667, 0.1667, 0.4298], ["Si", 0.8333, 0.5, 0.4298], ["Si", 0.0, 0.8333, 0.4298], ["Si", 0.0, 0.3333, 0.4298], ["C", 1.0, 0.5, 0.4163], ["C", 0.1667, 0.8333, 0.4163], ["C", 0.0, 0.0, 0.4163], ["C", 0.1667, 0.3333, 0.4163], ["C", 0.3333, 0.6667, 0.4163], ["C", 0.3333, 0.1667, 0.4163], ["C", 0.5, 0.5, 0.4163], ["C", 0.6667, 0.8333, 0.4163], ["C", 0.5, 1.0, 0.4163], ["C", 0.6667, 0.3333, 0.4163], ["C", 0.8333, 0.6667, 0.4163], ["C", 0.8333, 0.1667, 0.4163], ["Si", 1.0, 0.5, 0.3753], ["Si", 0.1667, 0.8333, 0.3753], ["Si", 0.0, 0.0, 0.3753], ["Si", 0.1667, 0.3333, 0.3753], ["Si", 0.3333, 0.6667, 0.3753], ["Si", 0.3333, 0.1667, 0.3753], ["Si", 0.5, 0.5, 0.3753], ["Si", 0.6667, 0.8333, 0.3753], ["Si", 0.5, 1.0, 0.3753], ["Si", 0.6667, 0.3333, 0.3753], ["Si", 0.8333, 0.6667, 0.3753], ["Si", 0.8333, 0.1667, 0.3753], ["C", 0.1667, 0.6667, 0.3617], ["C", 0.3333, 0.0, 0.3617], ["C", 0.1667, 0.1667, 0.3617], ["C", 0.3333, 0.5, 0.3617], ["C", 0.5, 0.8333, 0.3617], ["C", 0.5, 0.3333, 0.3617], ["C", 0.6667, 0.6667, 0.3617], ["C", 0.8333, 0.0, 0.3617], ["C", 0.6667, 0.1667, 0.3617], ["C", 0.8333, 0.5, 0.3617], ["C", 0.0, 0.8333, 0.3617], ["C", 0.0, 0.3333, 0.3617], ["H", 0.1667, 0.6667, 0.3385], ["H", 0.3333, 0.0, 0.3385], ["H", 0.1667, 0.1667, 0.3385], ["H", 0.3333, 0.5, 0.3385], ["H", 0.5, 0.8333, 0.3385], ["H", 0.5, 0.3333, 0.3385], ["H", 0.6667, 0.6667, 0.3385], ["H", 0.8333, 0.0, 0.3385], ["H", 0.6667, 0.1667, 0.3385], ["H", 0.8333, 0.5, 0.3385], ["H", 0.0, 0.8333, 0.3385], ["H", 0.0, 0.3333, 0.3385], ["Si", 0.9992, 0.4976, 0.001], ["Si", 0.1681, 0.8364, 0.0005], ["Si", 0.0017, 0.9997, 0.0012], ["Si", 0.1631, 0.3305, 0.0009], ["Si", 0.3312, 0.6626, 0.0], ["Si", 0.3316, 0.1647, 1.0], ["Si", 0.5003, 0.5034, 0.9989], ["Si", 0.6688, 0.83, 0.9994], ["Si", 0.4996, 0.0022, 0.9992], ["Si", 0.6694, 0.3337, 0.9998], ["Si", 0.8344, 0.6684, 0.001], ["Si", 0.8343, 0.1675, 0.0002], ["C", 0.1668, 0.6673, 0.0129], ["C", 0.3347, 0.0007, 0.0141], ["C", 0.1667, 0.1663, 0.0141], ["C", 0.332, 0.4978, 0.0136], ["C", 0.5002, 0.8324, 0.0116], ["C", 0.5005, 0.3342, 0.0116], ["C", 0.6665, 0.6652, 0.0142], ["C", 0.8335, 0.9995, 0.013], ["C", 0.6671, 0.1661, 0.0134], ["C", 0.8343, 0.5011, 0.0136], ["C", 0.0013, 0.8341, 0.0144], ["C", 0.9988, 0.3324, 0.0148], ["Si", 0.1667, 0.6668, 0.0543], ["Si", 0.3337, 0.0002, 0.0546], ["Si", 0.1666, 0.1665, 0.0547], ["Si", 0.3332, 0.4994, 0.0544], ["Si", 0.5, 0.833, 0.0537], ["Si", 0.5001, 0.3336, 0.0537], ["Si", 0.6663, 0.6661, 0.0546], ["Si", 0.8332, 0.9998, 0.0543], ["Si", 0.6667, 0.1664, 0.0543], ["Si", 0.8334, 0.5001, 0.0545], ["Si", 0.0003, 0.8336, 0.0549], ["Si", 0.9995, 0.3329, 0.055], ["C", 0.1667, 0.5, 0.068], ["C", 0.3333, 0.8333, 0.068], ["C", 0.1667, 1.0, 0.068], ["C", 0.3333, 0.3333, 0.068], ["C", 0.5, 0.6667, 0.068], ["C", 0.5, 0.1667, 0.068], ["C", 0.6667, 0.5, 0.068], ["C", 0.8333, 0.8333, 0.068], ["C", 0.6667, 1.0, 0.068], ["C", 0.8333, 0.3333, 0.068], ["C", 0.0, 0.6667, 0.068], ["C", 0.0, 0.1667, 0.068], ["Si", 0.1667, 0.5, 0.109], ["Si", 0.3333, 0.8333, 0.109], ["Si", 0.1667, 1.0, 0.109], ["Si", 0.3333, 0.3333, 0.109], ["Si", 0.5, 0.6667, 0.109], ["Si", 0.5, 0.1667, 0.109], ["Si", 0.6667, 0.5, 0.109], ["Si", 0.8333, 0.8333, 0.109], ["Si", 0.6667, 1.0, 0.109], ["Si", 0.8333, 0.3333, 0.109], ["Si", 0.0, 0.6667, 0.109], ["Si", 0.0, 0.1667, 0.109], ["C", 0.1667, 0.6667, 0.1227], ["C", 0.3333, 0.0, 0.1227], ["C", 0.1667, 0.1667, 0.1227], ["C", 0.3333, 0.5, 0.1227], ["C", 0.5, 0.8333, 0.1227], ["C", 0.5, 0.3333, 0.1227], ["C", 0.6667, 0.6667, 0.1227], ["C", 0.8333, 0.0, 0.1227], ["C", 0.6667, 0.1667, 0.1227], ["C", 0.8333, 0.5, 0.1227], ["C", 0.0, 0.8333, 0.1227], ["C", 0.0, 0.3333, 0.1227], ["Si", 0.1667, 0.6667, 0.1636], ["Si", 0.3333, 0.0, 0.1636], ["Si", 0.1667, 0.1667, 0.1636], ["Si", 0.3333, 0.5, 0.1636], ["Si", 0.5, 0.8333, 0.1636], ["Si", 0.5, 0.3333, 0.1636], ["Si", 0.6667, 0.6667, 0.1636], ["Si", 0.8333, 0.0, 0.1636], ["Si", 0.6667, 0.1667, 0.1636], ["Si", 0.8333, 0.5, 0.1636], ["Si", 0.0, 0.8333, 0.1636], ["Si", 0.0, 0.3333, 0.1636], ["C", 1.0, 0.5, 0.1771], ["C", 0.1667, 0.8333, 0.1771], ["C", 0.0, 0.0, 0.1771], ["C", 0.1667, 0.3333, 0.1771], ["C", 0.3333, 0.6667, 0.1771], ["C", 0.3333, 0.1667, 0.1771], ["C", 0.5, 0.5, 0.1771], ["C", 0.6667, 0.8333, 0.1771], ["C", 0.5, 1.0, 0.1771], ["C", 0.6667, 0.3333, 0.1771], ["C", 0.8333, 0.6667, 0.1771], ["C", 0.8333, 0.1667, 0.1771], ["Si", 1.0, 0.5, 0.2181], ["Si", 0.1667, 0.8333, 0.2181], ["Si", 0.0, 0.0, 0.2181], ["Si", 0.1667, 0.3333, 0.2181], ["Si", 0.3333, 0.6667, 0.2181], ["Si", 0.3333, 0.1667, 0.2181], ["Si", 0.5, 0.5, 0.2181], ["Si", 0.6667, 0.8333, 0.2181], ["Si", 0.5, 1.0, 0.2181], ["Si", 0.6667, 0.3333, 0.2181], ["Si", 0.8333, 0.6667, 0.2181], ["Si", 0.8333, 0.1667, 0.2181], ["C", 0.1667, 0.6667, 0.2317], ["C", 0.3333, 0.0, 0.2317], ["C", 0.1667, 0.1667, 0.2317], ["C", 0.3333, 0.5, 0.2317], ["C", 0.5, 0.8333, 0.2317], ["C", 0.5, 0.3333, 0.2317], ["C", 0.6667, 0.6667, 0.2317], ["C", 0.8333, 0.0, 0.2317], ["C", 0.6667, 0.1667, 0.2317], ["C", 0.8333, 0.5, 0.2317], ["C", 0.0, 0.8333, 0.2317], ["C", 0.0, 0.3333, 0.2317], ["H", 0.1667, 0.6667, 0.2549], ["H", 0.3333, 0.0, 0.2549], ["H", 0.1667, 0.1667, 0.2549], ["H", 0.3333, 0.5, 0.2549], ["H", 0.5, 0.8333, 0.2549], ["H", 0.5, 0.3333, 0.2549], ["H", 0.6667, 0.6667, 0.2549], ["H", 0.8333, 0.0, 0.2549], ["H", 0.6667, 0.1667, 0.2549], ["H", 0.8333, 0.5, 0.2549], ["H", 0.0, 0.8333, 0.2549], ["H", 0.0, 0.3333, 0.2549], ["O", 0.5345, 0.4198, 0.7735], ["Ti", 0.789, 0.0457, 0.8162], ["Ti", 0.3151, 0.9723, 0.8695], ["O", 0.6905, 0.3368, 0.9648], ["O", 0.835, 0.644, 0.8729], ["O", 0.8088, 0.1647, 0.6288], ["O", 0.1067, 0.538, 0.7468], ["O", 0.0065, 0.6748, 0.6824], ["Ti", 0.0553, 0.396, 0.8424], ["O", 0.4707, 0.9374, 0.8794], ["O", 0.7279, 0.9579, 0.851], ["O", 0.0023, 0.4852, 0.9654], ["O", 0.0245, 0.5262, 0.6301], ["O", 0.6284, 0.0339, 0.8005], ["Ti", 0.4326, 0.9199, 0.8066], ["Ti", 0.8073, 0.3237, 0.9379], ["O", 0.4619, 0.6722, 0.8893], ["Ti", 0.1366, 0.6794, 0.6553], ["O", 0.1615, 0.1687, 0.9187], ["O", 0.8341, 0.8098, 0.6772], ["O", 0.7277, 0.1887, 0.737], ["Nb", 0.4903, 0.5462, 0.7541], ["O", 0.5102, 0.8343, 0.9294], ["O", 0.3382, 0.5442, 0.7799], ["Nb", 0.6733, 0.1855, 0.6546], ["O", 0.3286, 0.4586, 0.7272], ["O", 0.6803, 0.8167, 0.9641], ["O", 0.3104, 0.8098, 0.7781], ["O", 0.818, 0.3975, 0.7819], ["O", 0.41, 0.7678, 0.8294], ["Nb", 0.7919, 0.8178, 0.7608], ["O", 0.3088, 0.4765, 0.9208], ["Ti", 0.1573, 0.4457, 0.7187], ["O", 0.2796, 0.1364, 0.8697], ["O", 0.6664, 0.3214, 0.6284], ["O", 0.9234, 0.8032, 0.7332], ["O", 0.9857, 0.4866, 0.8652], ["Nb", 0.4977, 0.6544, 0.933], ["O", 0.9992, 0.006, 0.6288], ["O", 0.3325, 0.0092, 0.9145], ["O", 0.8049, 0.67, 0.7852], ["O", 0.6721, 0.1699, 0.917], ["Ti", 0.3424, 0.1687, 0.6667], ["Nb", 0.1554, 0.4992, 0.9378], ["O", 0.6072, 0.6739, 0.8445], ["Ti", 0.8685, 0.3705, 0.746], ["O", 0.3345, 0.6627, 0.6288], ["Nb", 0.5362, 0.8029, 0.8604], ["Ti", 0.2199, 0.6127, 0.7812], ["O", 0.0109, 0.8381, 0.9187], ["O", 0.9513, 0.1154, 0.6843], ["O", 0.4994, 0.514, 0.6285], ["O", 0.845, 0.1756, 0.9644], ["Ti", 0.7105, 0.4813, 0.7931], ["O", 0.6512, 0.8194, 0.6294], ["Ti", 0.4906, 0.834, 0.657], ["Nb", 0.3272, 0.484, 0.6563], ["O", 0.4834, 0.4152, 0.8839], ["Ti", 0.1937, 0.9984, 0.9405], ["O", 0.1498, 0.6328, 0.9143], ["Nb", 0.8437, 0.6503, 0.7045], ["Nb", 0.8439, 0.8168, 0.9368], ["O", 0.3111, 0.1465, 0.9648], ["Ti", 0.9928, 0.1598, 0.9387], ["O", 0.8077, 0.6648, 0.6274], ["O", 0.1845, 0.505, 0.6804], ["O", 0.1836, 0.3526, 0.8622], ["O", 0.8602, 0.9624, 0.7904], ["O", 0.3449, 0.3431, 0.6757], ["O", 0.1684, 0.0278, 0.6801], ["O", 0.8599, 0.4871, 0.9165], ["O", 0.8044, 0.2728, 0.6827], ["O", 0.9221, 0.2316, 0.8256], ["O", 0.5, 0.5259, 0.9638], ["Ti", 0.6432, 0.5467, 0.8609], ["O", 0.1611, 0.8185, 0.6293], ["O", 0.8297, 0.4922, 0.7262], ["O", 0.6568, 0.6313, 0.7302], ["O", 0.1936, 0.3578, 0.6282], ["O", 0.3258, 0.7973, 0.6729], ["O", 0.1508, 0.8042, 0.8705], ["O", 0.6767, 0.6824, 0.9163], ["O", 0.6831, 0.5413, 0.679], ["Ti", 0.6779, 0.6664, 0.6528], ["O", 0.0055, 0.0, 0.9647], ["O", 0.512, 0.9901, 0.6292], ["O", 0.8623, 0.9967, 0.921], ["O", 0.6598, 0.4468, 0.8308], ["O", 0.1717, 0.8551, 0.9652], ["O", 0.3632, 0.0022, 0.8304], ["O", 0.4963, 0.0168, 0.9641], ["O", 0.9861, 0.2846, 0.7271], ["O", 0.7773, 0.9538, 0.7322], ["O", 0.9959, 0.3201, 0.9203], ["Nb", 0.7964, 0.1015, 0.7086], ["O", 0.8432, 0.6871, 0.9659], ["O", 0.4998, 0.1598, 0.6755], ["Ti", 0.506, 0.0022, 0.9246], ["Ti", 0.9907, 0.9886, 0.6675], ["O", 0.6396, 0.9933, 0.6798], ["O", 0.3169, 0.6391, 0.9641], ["O", 0.119, 0.525, 0.8136], ["O", 0.1427, 0.3203, 0.9657], ["Nb", 0.9886, 0.6305, 0.889], ["Nb", 0.2823, 0.2916, 0.887], ["O", 0.3323, 0.1653, 0.6282], ["O", 0.5919, 0.7389, 0.7707], ["O", 0.4969, 0.6652, 0.6715]]}, "definitions": "The barrier for holes is the channel's valence edge less the insulator's, and that for electrons is the insulator's conduction edge less the channel's. By our own rule, the glass's valence edge passes over one filled level for every 20 anions, which in oxides usually puts it 0.2 to 0.7 eV under the highest, and with nitrogen can put it further. Its conduction edge passes over up to as many empty levels that are spread over fewer than ten atoms.", "run_times": ["r²SCAN and HSE06 on the channel's crystal (8 atoms): 8 s on 16 vCPUs (Intel Xeon).", "melt, quench and vibrations of the glass with PET-MAD, 6 runs (96 atoms): 1,550 to 1,651 s each on 4 vCPUs (AMD EPYC).", "r²SCAN relaxation of the glass in the DFT code, 6 runs (96 atoms): 234 to 542 s each on 16 vCPUs (AMD EPYC).", "levels of the glass in the DFT code, once with HSE06 and twice with dielectric-dependent PBE0, 6 runs (96 atoms): 279 to 1,022 s each on 16 vCPUs (AMD EPYC, Intel Xeon).", "melt and quench of the insulator on the channel with PET-MAD, 10 runs (276 atoms): 1,375 to 1,771 s each on 16 vCPUs (AMD EPYC).", "r²SCAN relaxation of the stack in the DFT code, 10 runs (372 atoms): 291 to 764 s each on 16 vCPUs (Intel Xeon)."]}